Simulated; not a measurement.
{"formula": "Y4Ga2C", "space_group": "I4/mmm", "property": "relaxed structure and formation energy", "method": {"name": "r²SCAN", "program": "dft", "known_error": "On alloys and other crystals with few anions or none in our tests, it missed measured formation enthalpies by 0.05 eV per atom and volumes by 1.5% on average. Its competing phases and elements may have used any of our builds. Put on one zero, their energies agreed within 0.13 meV per atom in nine of ten, but about one magnetic run in fifty ended in another state."}, "notes": ["A learned potential took the relaxation's first steps, and DFT finished it. No distortion of lower symmetry was looked for, except any that an order of spins or orbitals brings, so the crystal may be unstable against one.", "The hull is built from a list of measured and predicted phases of these elements, in the same method. Most of those were relaxed by a learned potential and then loosely by DFT, which in a few left the potential's cell as it was.", "In our tests the cohesive energies of 22 transition metals missed by 0.4 eV per atom on average, and a compound carries its elements' errors in proportion.", "A label such as Y1 counts that element's sites, in the structure's order.", "Our list of phases has no other structure of this formula, so none was compared."], "caution": "Some of these results are doubtful; see the notes after them.", "structure": {"cell": {"a": 4.885, "c": 14.126}, "sites": [["Y", "4c", 0, 0.5, 0], ["Y", "4e", 0, 0, 0.1728], ["Ga", "4e", 0, 0, 0.377], ["C", "2a", 0, 0, 0]], "relaxed_in": "r²SCAN", "before_relaxation": {"source": "a calculated one from the Alexandria database", "space_group": "I4/mmm", "cell": {"a": 4.892, "c": 14.243}, "sites": [["Y", "4c", 0, 0.5, 0], ["Y", "4e", 0, 0, 0.1722], ["Ga", "4e", 0, 0, 0.3765], ["C", "2a", 0, 0, 0]]}}, "values": {"formation_energy_eV_per_atom": -0.553, "energy_above_hull_meV_per_atom": 102, "cohesive_energy_eV_per_atom": 4.81, "band_gap_eV": 0.0, "states_at_fermi_level_per_eV_per_atom": 0.08, "unenhanced_sommerfeld_coefficient_mJ_per_K2_per_mol_of_atoms": 0.19, "density_g_per_cm3": 5.0, "volume_Å3_per_atom": 24.08, "magnetic_order": "none", "dimensions_of_bonding": 3, "is_polar": false, "nearest_neighbours_Å": {"Y–C": 2.44, "Y–Ga": 2.88}, "neighbours": {"Y1": "2 C at 2.44 Å (180° apart), 4 Ga at 3.00 Å and 8 Y at 3.45 Å", "Y2": "1 C at 2.44 Å, 5 Ga (1 at 2.88 and 4 at 3.53 Å) and 4 Y at 3.45 Å", "Ga": "9 Y (1 at 2.88, 4 at 3.00 and 4 at 3.53 Å) and 1 Ga at 3.48 Å", "C": "6 Y at 2.44 Å [CY₆ octahedron]"}, "lowest_mixture_of_other_formulas": [{"formula": "Y3GaC", "space_group": "Imma", "share_of_atoms": 0.714, "formation_energy_eV_per_atom": -0.612, "structure_is_by_analogy": true}, {"formula": "YGa", "space_group": "Cmcm", "share_of_atoms": 0.286, "formation_energy_eV_per_atom": -0.764, "structure_is_from": "the Materials Project"}], "energy_above_that_mixture_meV_per_atom": 102}, "notes_on_the_results": {"notes": ["The states at the Fermi level are averaged over about 0.1 eV. Its bands overlap so little that this average may be what gives it most of them, so they and the Sommerfeld coefficient are only rough.", "The formation energy is relative to hcp Y (ferromagnetic in r²SCAN, unlike the real metal; the moments lower that metal by about 40 meV per Y atom), α-Ga and graphite.", "No lower state came from starting with parallel spins.", "It has no gap, as the valence and conduction bands overlap, by at least 0.06 eV.", "Its bands, in r²SCAN, touch or overlap only slightly, and that functional can close a real gap."]}, "run_times": {"relaxation_and_ground_state": ["The learned potential PET-MAD, first guess at the structure, which DFT may not use (7 atoms): 14 s on 4 vCPUs (AMD EPYC).", "r²SCAN single point, 5 runs (7 atoms): from 7 s (200 k-points, light settings) to 15 s (200 k-points, spin-polarised, light settings) on 4 vCPUs, summing to 61 s.", "r²SCAN relaxation, 2 runs (7 atoms): 16 s (100 k-points, 5 steps) and 18 s (243 k-points, 4 steps) on 4 vCPUs (Intel Xeon).", "r²SCAN single point with band energies, 3 runs (7 atoms, 256 k-points): from 7 s (bands at 25 k-points) to 18 s (bands at 128 k-points) on 4 vCPUs, summing to 33 s.", "r²SCAN single point with band energies (7 atoms, 256 k-points, bands at 388 k-points): 11 s on 16 vCPUs (Intel Xeon).", "Together these used 12 vCPU-minutes."]}}